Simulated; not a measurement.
{"formula": "Sc3Ir2PdSn3", "space_group": "P-62m", "property": "orbital make-up of the electronic states", "method": {"name": "r²SCAN, with Löwdin's projections of the states", "program": "our DFT code", "known_error": "In our tests on 61 crystals, our DFT code and VASP agreed within 0.05 eV on a centre and 1 point on a share nine times in ten, but another choice of orbitals often changes a share by 10 to 60% of itself, and typically moves a centre by 0.1 eV, or by 0.3 for an early metal's d and 0.7 for a metal's p."}, "notes": ["Our DFT code projects the states on free atoms' orbitals, made orthogonal by Löwdin's method, and our own script averages over energy, so counts and shares are approximate.", "A shell's centre is the mean energy of the middle 80% of its filled states, over all its element's atoms, and its marks are the means around their 10% and 90% points. Its count includes its share of the bonds, so a formally empty shell has one too.", "Energies are from the Fermi level, and states are counted down to −12 eV, or −17 for Sc 3d, Sn 5s and Sn 5p. A shell may have gaps between its marks, so its centre is a mean and needn't be a level. Weight in a distant band can pull a mark far out, and the centre too.", "Densities of states are of both spins, and are converged to about 5%, except beside narrow peaks and in dips. Those at the Fermi level are averaged over about 0.1 eV, so beside a steep edge they take in its tail.", "The rest of the states lies in shells that aren't named, such as most elements' outer s, or in no orbital, as between the atoms. Most metals' empty p shells aren't projected on, so their neighbours' counts and shares take in part of that weight.", "The d shell of Sc is wide enough to take in part of the neighbours' states, so its weight in the filled states and at the Fermi level can be too high.", "These states are calculated without spin–orbit coupling, which would split Ir 5d and Sn 5p."], "values": {"filled_shells": {"Sc 3d": {"electrons_per_atom": 1.9, "centre_eV": -2.32, "lower_mark_eV": -5.7, "upper_mark_eV": -0.5}, "Ir 5d": {"electrons_per_atom": 8.1, "centre_eV": -2.67, "lower_mark_eV": -4.1, "upper_mark_eV": -1.3}, "Pd 4d": {"electrons_per_atom": 9.3, "centre_eV": -4.09, "lower_mark_eV": -5.5, "upper_mark_eV": -2.5}, "Sn 5s": {"electrons_per_atom": 1.4, "centre_eV": -8.25, "lower_mark_eV": -9.9, "upper_mark_eV": -3.3}, "Sn 5p": {"electrons_per_atom": 3.0, "centre_eV": -3.43, "lower_mark_eV": -6.2, "upper_mark_eV": -0.8}}, "states_at_the_fermi_level_per_eV_per_atom": 0.18, "mean_states_per_eV_per_atom_in_ranges_from_the_fermi_level": {"−1.5 to 0 eV": 0.51, "−0.3 to 0 eV": 0.26, "0 to 0.3 eV": 0.16, "0 to 1.5 eV": 0.44}, "shares_at_the_fermi_level_percent": {"Sc 3d": 44, "Sn 5p": 26, "Ir 5d": 16, "Pd 4d": 3, "Sn 5s": 1, "the rest": 10}, "states_at_the_fermi_level_per_eV_per_atom_of_its_element": {"Sc 3d": 0.24, "Ir 5d": 0.14, "Pd 4d": 0.046, "Sn 5s": 0.006, "Sn 5p": 0.14}}, "structure": {"cell": {"a": 7.629, "c": 3.343}, "sites": [["Sc", "3f", 0.3922, 0, 0], ["Ir", "2d", "1/3", "2/3", 0.5], ["Pd", "1a", 0, 0, 0], ["Sn", "3g", 0.7175, 0, 0.5]], "relaxed_in": "r²SCAN", "starting_structure": "a calculated one from the Open Quantum Materials Database"}, "ground_state": {"method": "r²SCAN", "program": "our DFT code", "energy_above_hull_meV_per_atom": 0, "magnetic_order": "none"}, "notes_on_the_results": {"notes": ["Within 1.5 eV of the Fermi level the density of states, per eV and atom and averaged over about 0.1 eV, is highest (0.81) at −0.60 eV. It stays above half of that from −1.28 to −0.38 eV. Within 1.5 eV of the Fermi level it is lowest (0.14) at +0.15 eV."]}, "run_times": {"this_property": ["Our DFT code, r²SCAN single point with density of states (9 atoms, 396 k-points, 2,000-point k-mesh for the density of states): 27 s on 16 vCPUs (AMD EPYC)."]}}